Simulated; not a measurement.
{"formula": "La6RhIr2", "space_group": "C2/c", "property": "orbital make-up of the electronic states", "method": {"name": "r²SCAN, with Löwdin's projections of the states", "program": "our DFT code", "known_error": "In our tests on 61 crystals, our DFT code and VASP agreed within 0.05 eV on a centre and 1 point on a share nine times in ten, but another choice of orbitals often changes a share by 10 to 60% of itself, and typically moves a centre by 0.1 eV, or by 0.3 for an early metal's d and 0.7 for a metal's p."}, "notes": ["Our DFT code projects the states on free atoms' orbitals, made orthogonal by Löwdin's method, and our own script averages over energy, so counts and shares are approximate.", "A shell's centre is the mean energy of the middle 80% of its filled states, over all its element's atoms, and its marks are the means around their 10% and 90% points. Its count includes its share of the bonds, so a formally empty shell has one too.", "Energies are from the Fermi level, and states are counted down to −12 eV, or −17 for La 5d. A shell may have gaps between its marks, so its centre is a mean and needn't be a level. Weight in a distant band can pull a mark far out, and the centre too.", "Densities of states are of both spins, and are converged to about 5%, except beside narrow peaks and in dips. Those at the Fermi level are averaged over about 0.1 eV, so beside a steep edge they take in its tail.", "The rest of the states lies in shells that aren't named, such as most elements' outer s, or in no orbital, as between the atoms. Most metals' empty p shells aren't projected on, so their neighbours' counts and shares take in part of that weight.", "The d shell of La is wide enough to take in part of the neighbours' states, so its weight in the filled states and at the Fermi level can be too high.", "The f shell of La is empty in the free atom, so its count is mixed in from other states, and its weight in the filled states and at the Fermi level depends much on the projection.", "These states are calculated without spin–orbit coupling, which would split Ir 5d."], "structure": {"cell": {"a": 13.502, "b": 12.575, "c": 7.185, "beta": 101.71}, "sites": [["La", "8f", 0.1209, 0.0814, 0.1244], ["La", "8f", 0.1285, 0.2582, 0.617], ["La", "8f", 0.131, 0.4329, 0.1272], ["Rh", "4e", 0, 0.6004, 0.25], ["Ir", "8f", 0.2329, 0.0853, 0.4956]], "relaxed_in": "r²SCAN", "starting_structure": "a calculated one from the Alexandria database"}, "values": {"filled_shells": {"La 5d": {"electrons_per_atom": 2.0, "centre_eV": -2.02, "lower_mark_eV": -3.6, "upper_mark_eV": -0.3}, "La 4f": {"electrons_per_atom": 0.2, "centre_eV": -2.21, "lower_mark_eV": -3.3, "upper_mark_eV": -0.3}, "Rh 4d": {"electrons_per_atom": 8.4, "centre_eV": -2.63, "lower_mark_eV": -3.3, "upper_mark_eV": -2.2}, "Ir 5d": {"electrons_per_atom": 8.0, "centre_eV": -2.93, "lower_mark_eV": -3.5, "upper_mark_eV": -2.4}}, "states_at_the_fermi_level_per_eV_per_atom": 0.75, "mean_states_per_eV_per_atom_in_ranges_from_the_fermi_level": {"−1.5 to 0 eV": 0.64, "−0.3 to 0 eV": 0.72, "0 to 0.3 eV": 0.89, "0 to 1.5 eV": 1.38}, "shares_at_the_fermi_level_percent": {"La 5d": 70, "La 4f": 7, "Ir 5d": 3, "Rh 4d": 2, "the rest": 18}, "states_at_the_fermi_level_per_eV_per_atom_of_its_element": {"La 5d": 0.79, "La 4f": 0.075, "Rh 4d": 0.12, "Ir 5d": 0.11}}, "ground_state": {"method": "r²SCAN", "program": "our DFT code", "energy_above_hull_meV_per_atom": 29, "magnetic_order": "none"}, "notes_on_the_results": {"notes": ["Within 1.5 eV of the Fermi level the density of states, per eV and atom and averaged over about 0.1 eV, is highest (1.91) at the upper end of that range. Within 1.5 eV of the Fermi level it is lowest (0.52) at −1.35 eV."]}, "run_times": {"this_property": ["Our DFT code, r²SCAN single point with density of states (18 atoms, 80 k-points, 640-point k-mesh for the density of states): 2.5 min on 16 vCPUs (AMD EPYC)."]}}